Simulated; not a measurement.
{"material": "amorphous Hf₆₄Al₃₆ oxide", "family": "amorphous high-κ oxides", "design": {"base": "Hf", "second": "Al", "second_percent": 36, "third": null, "third_percent": 0, "fourth": null, "fourth_percent": 0, "nitrogen": 0}, "nominal_atomic_percent": {"Al": 12.77, "Hf": 22.7, "O": 64.54}, "method": "The learned potential PET-MAD-S 1.6 cooled 6 melts of about 100 atoms (starting temperature 4200 to 4500 K) at 91 to 98 K/ps, with its pressure corrected to DFT's, to 45% of their starting temperature, and then to 300 K in a few ps. r²SCAN+rVV10 then relaxed each glass's atoms and volume at 0 K. Springs kept the hot anions from pairing. So fast a quench leaves more disorder than a real glass has, and the composition may really crystallise or unmix. VASP then calculated the cells in r²SCAN+rVV10 at one k-point, without spin. A cell counts as relaxed if no force is over 0.15 eV/Å. A learned potential proposes how the ions follow a strain or a field, and directions in which it slides are pinned. That can leave one cell's modulus a fifth too high. The moduli are Voigt's averages, an upper bound. Neighbours are counted within 1.32 times the cation's usual distance to its three nearest anions, and their means are over the cations. The mean bond length averages each kind of bond's median. The formation energy is from the elements' crystals and molecules, whose runs had their own cutoff and k-meshes, with no correction. The electrons' responses are plain r²SCAN's. The spectrum is of independent electrons on a finer mesh, with the empty bands raised by HSE06's shift. Tauc's line is fitted where α is 30,000 to 200,000 per cm, and no gap is given where it ends well below the cells' lowest transitions. The index is at 633 nm, from ε∞ in a finite field, with that spectrum's dispersion.", "check_against_measurements": {"summary": "Against measurements on dense films and bulk glasses of oxides and oxynitrides, this method's mean error, and its root-mean-square error in a change, were: density 1% low and 5% (45 cases); Young's modulus 18% low and 21% (29 cases); index 1% high and 3% (34 cases); dielectric constant κ 3% low and 37% (76 cases); Tauc gap 13% low and 23% (31 cases, and 1 with no value). Over amorphous materials of all sorts, they were 1% high and 2% for 50 bond lengths, and 1% high and 13% for 53 coordination numbers. No formation energy or thermal conductivity was compared.", "properties": {"density": {"bar": "met", "least_change_taken_as_resolved": "12%"}, "Young's modulus": {"bar": "missed, with an error in a change of 21% (23% among films), against a bar of 11% and 64% for predicting no change", "least_change_taken_as_resolved": "26%"}, "refractive index": {"bar": "missed, with an error in a change of 4.1% among films, against a bar of 3.5% and 19% for predicting no change", "least_change_taken_as_resolved": "7%"}, "dielectric constant κ": {"bar": "missed, with an error in a change of 37% (45% among films), against a bar of 15% and 90% for predicting no change", "least_change_taken_as_resolved": "57%"}, "Tauc gap": {"bar": "missed, with an error in a change of 23%, against a bar of 9% and 39% for predicting no change", "least_change_taken_as_resolved": "26%"}, "mean bond length": {"bar": "missed, with an error in a change of 2.7% among films, against a bar of 2% and 22% for predicting no change", "least_change_taken_as_resolved": "4%"}, "mean coordination number": {"bar": "missed, with an error in a change of 13% (15% among films), against a bar of 10% and 69% for predicting no change", "least_change_taken_as_resolved": "17%"}}}, "density_g_per_cm3": {"mean": 7.642, "standard_error": 0.029, "cells": 6}, "youngs_modulus_gpa": {"mean": 147.566, "standard_error": 3.207, "cells": 6}, "refractive_index": {"mean": 1.97, "standard_error": 0.003, "cells": 4}, "static_dielectric_constant": {"mean": 16.408, "standard_error": 0.671, "cells": 4}, "tauc_gap_ev": {"mean": 5.596, "standard_error": 0.013, "cells": 4}, "mean_coordination": {"mean": 5.689, "standard_error": 0.016, "cells": 6}, "mean_bond_length_angstrom": {"mean": 2.023, "standard_error": 0.004, "cells": 6}, "formation_energy_ev_per_atom": {"mean": -3.551, "standard_error": 0.007, "cells": 6}, "reuss_lower_bound_on_youngs_modulus_gpa": 134.232, "neighbours": {"Al": {"O": {"number": 4.539, "median_distance_angstrom": 1.8}}, "Hf": {"O": {"number": 6.331, "median_distance_angstrom": 2.112}}, "O": {"Al": {"number": 0.894, "median_distance_angstrom": 1.8}, "Hf": {"number": 2.231, "median_distance_angstrom": 2.112}}}, "spectrum": {"note": "Near and below the gap it includes the defect states that so fast a quench leaves.", "photon_energy_ev": [4.6, 5.1, 5.6, 6.1, 6.6, 7.1, 7.6, 8.1, 8.6], "epsilon_2": [0.0, 0.0, 0.036, 0.302, 1.02, 2.201, 3.334, 4.054, 4.414]}, "notes_on_the_results": {"remarks": ["HSE06's highest filled and lowest empty levels at Γ, which may be a defect's, lie 5.30, 5.41, 5.66, 5.51 eV apart in the cells. It puts the six levels on each side of the gap 1.14 eV further apart, on average, than r²SCAN does.", "Tauc's line is fitted to the cells' mean r²SCAN spectrum of independent electrons, raised by that much, where α is 30,000 to 200,000 cm⁻¹. α first reaches 10,000 cm⁻¹ at 5.80 eV and 100,000 cm⁻¹ at 6.50 eV.", "The cells' own indices are 1.962, 1.977, 1.970, 1.973, and those cells' mean density is 7.638 g/cm³."]}, "run_times": ["melt and quench on the learned potential PET-MAD-S 1.6, 6 runs (96 to 104 atoms): 3,373 to 3,731 s each on 4 vCPUs (Intel Xeon).", "r²SCAN+rVV10 relaxation in VASP, 6 runs (96 to 104 atoms): 254 to 562 s each on 16 vCPUs (AMD EPYC, Intel Xeon).", "r²SCAN response to a field in VASP, 4 runs (96 to 104 atoms): 673 to 1,293 s each on 16 vCPUs (AMD EPYC, Intel Xeon).", "r²SCAN+rVV10 force constants in VASP, 4 runs (96 to 104 atoms): 468 to 662 s each on 16 vCPUs (AMD EPYC).", "r²SCAN+rVV10 elastic constants in VASP, 6 runs (96 to 104 atoms): 765 to 1,369 s each on 16 vCPUs (AMD EPYC, Intel Xeon).", "HSE06 levels in VASP, 4 runs (96 to 104 atoms): 140 to 217 s each on 16 vCPUs (AMD EPYC, Intel Xeon).", "r²SCAN optical spectrum in VASP, 4 runs (96 to 104 atoms): 490 to 588 s each on 16 vCPUs (AMD EPYC, Intel Xeon)."]}